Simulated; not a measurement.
{"formula": "Gd2Ru2O7", "space_group": "Fd-3m", "property": "surface energy and band edges", "of": {"face": "(1 1 1)", "terminations": ["3 O, with O at 0.24 Å beneath it as cut", "3 O, with GdRu3 at 0.50 Å beneath it as cut"]}, "method": {"name": "r²SCAN on a slab", "program": "dft"}, "notes": ["The cut breaks 8.8 Gd–O (2.22 to 2.50 Å) and 6.6 Ru–O (1.99 to 2.02 Å) bonds per nm², for the two new faces together.", "The slab's two sides differ, so its energy and stress are their means, and any pair of numbers is in the order of the terminations.", "The slab is bare and stoichiometric. A learned potential (PET-OMat, with Tb for Gd) chose its cut.", "The remaining notes are on the crystal's structure and ground state.", "r²SCAN can choose the wrong magnetic order, or give one to a crystal that really has none."], "caution": "Some of these results are doubtful; see the notes after them.", "structure": {"origin_choice": 2, "cell": {"a": 10.233}, "sites": [["Gd", "16c", 0, 0, 0], ["Ru", "16d", 0.5, 0.5, 0.5], ["O", "8a", 0.125, 0.125, 0.125], ["O", "48f", 0.416, 0.125, 0.125]], "relaxed_in": "r²SCAN", "starting_structure": "a calculated one from the Materials Project", "slab": {"atoms": 132, "thickness_A": 17.7, "surface_cell": {"a": 7.24, "b": 12.53, "gamma": 90.0}}}, "values": {"mean_surface_energy_J_per_m2": null, "ionisation_energy_eV": null, "electron_affinity_eV": null}, "ground_state": {"method": "r²SCAN", "program": "dft", "energy_above_hull_meV_per_atom": 0, "magnetic_order": "antiferromagnetic", "kind_of_order_is_decided_in_this_method": false}, "notes_on_the_results": {"notes": ["As cut, the slab seems to have an electric field inside, from a polar cut or from charge that passes between its sides, and it wasn't relaxed. Another termination of this face needn't have one. Such a field tilts a slab's levels, and makes its energy depend on its thickness. So its figures are unreliable, and none is given as a value.", "The remaining notes are on the crystal's structure and ground state.", "The magnetic order is undecided, since the states that were compared may fill their orbitals differently.", "In its magnetic order, a distortion shifts atoms by up to 0.02 Å, which is averaged out in the structure that is given.", "Without a U, the gap in r²SCAN of a compound with moments on an open d shell can be several times too narrow.", "The ground state leaves out spin–orbit coupling, which is strong on Ru, and can change or remove the moments, and with them the order and any gap."], "on_the_method": {"known_error": "None applies, since it gives no value."}}, "run_times": {"this_property": ["The learned potential PET-OMat, first guess at the structure, which DFT may not use (44 atoms): 12 s on 4 vCPUs (AMD EPYC).", "The learned potential PET-OMat, screening and relaxations of candidate slabs, 6 runs: from 14 s (at most 96 atoms) to 9.9 min (at most 200 atoms, 4 faces) on 16 vCPUs, summing to 22 min.", "r²SCAN single point, 14 runs (spin-polarised): from 29 s (44 atoms, 4×4×4 k-mesh) to 7.3 min (132 atoms, 12 k-points, cell with vacuum) on 16 vCPUs (AMD EPYC), summing to 36 min.", "r²SCAN single point, 5 runs (spin-polarised, cell with vacuum): from 6.5 min (88 atoms, 48 k-points) to 37 min (264 atoms, 6 k-points) on 32 vCPUs, summing to 1.8 h.", "r²SCAN relaxation in a fixed cell, 6 runs (spin-polarised, cell with vacuum): from 4.1 min (44 atoms, 16 k-points, 9 steps) to 12 min (88 atoms, 16 k-points, 10 steps) on 16 vCPUs (AMD EPYC), summing to 53 min.", "r²SCAN relaxation in a fixed cell (132 atoms, 20 k-points, spin-polarised, cell with vacuum, 7 steps): 13 min on 32 vCPUs (AMD EPYC).", "r²SCAN single point with band energies (132 atoms, 48 k-points, bands at 14 k-points, spin-polarised, cell with vacuum): 13 min on 32 vCPUs (AMD EPYC).", "r²SCAN single point with band energies, 4 runs (spin-polarised): from 14 s (44 atoms, 18 k-points, bands at 1 k-point) to 9.3 min (132 atoms, 12 k-points, bands at 14 k-points, cell with vacuum) on 16 vCPUs (AMD EPYC), summing to 16 min.", "HSE06 single point with band energies (44 atoms, 18 k-points, bands at 1 k-point, spin-polarised): 87 s on 32 vCPUs (AMD EPYC).", "HSE06 single point, with its SCF unconverged (88 atoms, 6 k-points, spin-polarised, cell with vacuum): 21 min on 32 vCPUs (AMD EPYC).", "HSE06 single point, unfinished, 2 runs (88 atoms, 6 k-points, spin-polarised, cell with vacuum): 20 h each on 32 vCPUs (AMD EPYC).", "HSE06 single point (44 atoms, 9 k-points, spin-polarised, cell with vacuum): 77 min on 16 vCPUs (AMD EPYC).", "r²SCAN single point, out of memory, 2 runs (264 atoms, 20 k-points, spin-polarised, cell with vacuum): 14 s each on 16 vCPUs (AMD EPYC).", "Together these used 1419 vCPU-hours.", "These runs were for 6 cuts of its faces together."]}}